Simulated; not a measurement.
{"formula": "Tm4O4(BO3)Cl", "space_group": "P2_1/c", "property": "point defect", "of": {"defect": "interstitial Cl"}, "method": {"name": "r²SCAN supercell at one k-point, searched from several starting structures in PBEsol, corrected for its size, and set against HSE06's band edges", "program": "VASP 6.6.1, with our DFT code for the band edges and the permittivity, and pydefect 0.10.1 for the correction"}, "notes": ["Charges from +1 to −1 were calculated, in a supercell of 104 atoms whose images lie 11.5 Å apart. There, at one mean-value k-point, away from Γ, VASP relaxed twelve defect structures with PBEsol, and then, with r²SCAN, the best at each charge that the defect held. A relaxation stops, often at its first step in the second functional, once it is predicted to gain under 4 meV more in the first or 8 meV in the second, and that gain is counted. One that runs out of steps may have up to 50 meV left. The size correction (after Kumagai and Oba) uses a static permittivity of 9.2 to 12.7 by axis.", "Aligned by the mean electrostatic potential, HSE06's valence-band top lies 0.73 eV below r²SCAN's, and its conduction-band bottom 0.27 eV above r²SCAN's, whose gap is 5.53 eV with the supercell's settings. The 4f electrons of Tm are held in the core, so any band edge, level or trapping that they would bring is left out. Unless it is said below, a deep level stays put while those edges move, so its depth changes by that edge's shift.", "Cl₂ and O₂ are taken as no richer than at 1000 K and 1 bar, and all else is at 0 K.", "The remaining notes are on the crystal's structure and ground state.", "Tm is calculated as trivalent, with its 4f electrons held in the core, so their moment and levels are left out. Its PAW file is pslibrary's, regenerated with an added f projector that was set by agreement with VASP.", "Tm's empty 4f level may really lie below the conduction band, and narrow the gap.", "The gap in r²SCAN is usually too narrow, unless a real 4f level lies inside it."], "caution": "Some of these results are doubtful; see the notes after them.", "values": {"host_band_gap_eV": 6.53, "stable_charges": null, "transition_levels": [{"charges": "+1/0", "above_valence_band_eV": 1.68, "below_conduction_band_eV": 4.86}, {"charges": "0/-1", "above_valence_band_eV": null, "below_conduction_band_eV": null}], "formation_energy_with_fermi_level_at_valence_band_top_eV": {"+1": 2.25, "0": 3.92, "-1": null}, "formation_energy_with_fermi_level_in_mid_gap_eV": null, "growth_for_these_energies": {"favours_the_defect": "most", "chemical_potentials_from_elements_at_0_K_eV": {"Cl": -1.2}, "in_equilibrium_with": ["Cl₂ gas at 1000 K and 1 bar"]}, "opposite_growth": {"chemical_potentials_from_elements_at_0_K_eV": {"Cl": -2.86}, "in_equilibrium_with": ["solid Tm₂O₃ from the Materials Project", "solid TmBO₃ (structure by analogy)", "solid TmOCl from the Materials Project", "solid B₆O from the Materials Project"], "adds_to_formation_energy_eV": 1.66}, "unpaired_electrons": {"+1": 0, "0": 1, "-1": 0}}, "structure": {"cell": {"a": 8.403, "b": 7.875, "c": 11.953, "beta": 118.92}, "sites": [["Tm", "4e", 0.0677, 0.1403, 0.4184], ["Tm", "4e", 0.0722, 0.6169, 0.4067], ["Tm", "4e", 0.295, 0.1239, 0.7768], ["Tm", "4e", 0.3178, 0.6147, 0.7778], ["B", "4e", 0.3701, 0.1317, 0.0859], ["O", "4e", 0.04, 0.1226, 0.5971], ["O", "4e", 0.0765, 0.6205, 0.5928], ["O", "4e", 0.1809, 0.1176, 0.2825], ["O", "4e", 0.1874, 0.6374, 0.2716], ["O", "4e", 0.2705, 0.1091, 0.9559], ["O", "4e", 0.3869, 0.2072, 0.6334], ["O", "4e", 0.4415, 0.5022, 0.6674], ["Cl", "4e", 0.3802, 0.6552, 0.0293]], "relaxed_in": "r²SCAN", "starting_structure": "a calculated one from the Materials Project"}, "ground_state": {"method": "r²SCAN", "program": "our DFT code", "energy_above_hull_meV_per_atom": 2, "magnetic_order_without_4f_moments": "none"}, "notes_on_the_results": {"notes": ["At a charge of −1, it has 7 O at 2.48 to 2.86 Å, 6 Tm at 2.54 to 2.86 Å and 1 Cl at 3.03 Å, and one O atom has moved 0.9 Å away from it. At a charge of 0, with one unpaired electron and 84% of the atoms' spin on two Cl and one O, it has 3 O at 2.43 to 2.90 Å, 1 Cl at 2.43 Å and 3 Tm at 2.73 to 2.79 Å, and one Cl atom has moved 1.0 Å away from it. At a charge of +1, it has 1 Cl at 2.08 Å and 1 O at 2.22 Å, and one Cl atom has moved 0.9 Å away from it.", "The competing phases have Tm only as trivalent, so a real phase with another valence could raise the defect's least cost. These energies put the crystal 2 meV per atom above its competing phases of other formulas, which is within the functional's error, so it is taken as level with them, which narrows the chemical potentials' range or fixes them. From its element at 0 K, whatever else that would form, it costs 1.20 eV less.", "The following capture's numbers are only for information, and aren't settled, since the energy of one of its two charges isn't. At a charge of 0 the defect can capture an electron from the conduction-band bottom, which frees 3.49 eV. Its luminescence isn't settled, since with the atoms held the charge of −1 came out below its relaxed state, so these numbers are only for information. The relaxation is −0.13 eV within the cell, and 0.20 eV with the correction for its size, which would put the emission's peak at 3.29 eV.", "At a charge of −1 the search missed a lower structure, that of the next charge, so its energy and levels aren't settled. That charge may be the lowest in mid-gap, so the energy there isn't settled.", "These numbers aren't settled, and are only for information. The charges that came out stable are +1, 0 and −1. With the Fermi level at the valence-band top, the formation energy came out at 6.97 eV at a charge of −1. Counted from the valence-band top, the runs put the level (0/−1) at 3.04 eV. In mid-gap the formation energy came out at 3.70 eV.", "Each charge's spin was chosen at a k-point that splits degenerate levels, and in PBEsol unless another came close there, so a higher one may be the true one. Only its likeliest places were calculated, so a lower one may have been missed. Only the nearest neighbours are listed, so longer bonds may be left out. HSE06 often makes so wide a gap too narrow, by a few tenths of an eV or, in the widest, by over 2 eV, so levels may lie further from one edge or both than is given, and one just inside the true gap may be missed. The edges' error also passes into the formation energies of charged states, and of those with a shallow or localised carrier."], "on_the_method": {"known_error": "This sort of defect wasn't checked systematically, but donors' levels deeper than 0.1 eV were 0.4 eV from measured ones on average, and anion vacancies' 0.6 eV; formation energies were 0.5 eV off for Schottky and Frenkel pairs, nearly all in halides, and a like calculation of neutral oxygen vacancies was 0.8 eV off."}}, "run_times": {"this_property": ["Our DFT code, r²SCAN single point (52 atoms, 18 k-points): 16 s on 16 vCPUs (AMD EPYC).", "Our DFT code, HSE06 single point with band energies (52 atoms, 12 k-points, bands at 1 k-point): 3.5 min on 32 vCPUs (AMD EPYC).", "Our DFT code, r²SCAN single point with band energies (52 atoms, 30 k-points, bands at 4 k-points): 17 s on 16 vCPUs (AMD EPYC).", "Our DFT code, r²SCAN DFPT Γ-point phonons, permittivity and Born charges with their ground state (52 atoms, 18 k-points, 32-point k-mesh for the field's response in a reduced basis): 62 min on 16 vCPUs (AMD EPYC).", "pydefect, finite-size charge corrections, 24 runs: 2 to 4 s each on 4 vCPUs, summing to 70 s.", "Its runs, timed or not, include those on the perfect crystal, and any on an element, but not those behind its hull of competing phases."]}}